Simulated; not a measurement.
{"formula": "LaOs4Sb12", "space_group": "Im-3", "property": "relaxed structure and ground state", "method": {"name": "PBE0", "program": "dft", "in_general": "The crystal is relaxed with density functional theory in a plane-wave PAW code, using PBE0, a hybrid functional with a quarter of exact exchange, with spin. DFT starts from a learned potential's guess (PET-MAD or PET-OMat) where that lies near the starting structure, and from the starting structure too where the guess goes far. A few collinear magnetic orders are tried wherever a moment survives, and the relaxation keeps the starting symmetry unless such an order lowers it. All this is at 0 K, for perfectly ordered crystals, without zero-point energy, spin–orbit coupling, a Hubbard U or long-range dispersion forces. Here r²SCAN relaxes each crystal first and searches its magnetic orders. PBE0 then relaxes it again on a coarser k-mesh, and its energy is corrected to the usual mesh by the change that r²SCAN shows between the two. In HSE06, where we tested it, that leaves an error of about 2 meV per atom in an insulator, and up to 20 in a metal. Where both functionals give a crystal no moments and a gap of over 0.15 eV, and r²SCAN shows that the coarser mesh displaces its structure, that is corrected in the same way."}, "notes": ["PBE0 began from r²SCAN's result, and ran on a coarser k-mesh. Its energy is corrected to the usual mesh by the change that r²SCAN shows between the two, which in a metal leaves it uncertain by 5 to 20 meV per atom."], "values": {"volume_Å3_per_atom": 23.71, "density_g_per_cm3": 9.72, "formation_energy_eV_per_atom": -0.332, "band_gap_eV": 0.0, "magnetic_order": "ferromagnetic", "net_spin_moment_μB_per_formula_unit": 0.63, "largest_atomic_spin_moment_μB": 0.1}, "structure": {"cell": {"a": 9.307}, "sites": [["La", "2a", 0, 0, 0], ["Os", "8c", 0.25, 0.25, 0.25], ["Sb", "24g", 0, 0.1565, 0.3406]], "relaxed_in": "PBE0", "starting_structure": "a calculated one from the Materials Project", "before_relaxation": {"space_group": "Im-3", "cell": {"a": 9.366}, "sites": [["La", "2a", 0, 0, 0], ["Os", "8c", 0.25, 0.25, 0.25], ["Sb", "24g", 0, 0.1574, 0.3404]]}}, "notes_on_the_results": {"notes": ["Relaxed LaOs₄Sb₁₂: space group Im-3, 17 atoms in the primitive cell, 23.71 Å³ per atom, 9.72 g/cm³", "Neighbours: La has 12 Sb at 3.49 Å [distorted icosahedron]. Os has 6 Sb at 2.62 Å [octahedron, angles 84 to 96°]. Sb has 2 Os at 2.62 Å (125° apart), 2 Sb at 2.91 and 2.97 Å and 1 La at 3.49 Å.", "Formation energy: −0.332 eV per atom, from double hcp La (space group P6_3/mmc), hcp Os (space group P6_3/mmc) and rhombohedral Sb (space group R-3m).", "Magnetism: ferromagnetic, with a net moment of 0.63 μB per formula unit (μ₀M = 0.018 T). The moments within atomic spheres, whose radii are about 0.4 of each atom's shortest bond and so grow with it, are Os 0.10 μB. r²SCAN gives smaller moments or none. These came from a start with parallel high spins in PBE0, which ended 5 meV per atom below its run from r²SCAN's state, before any atom moved. Opposed spins of that size weren't tried, so they may lie lower.", "r²SCAN had relaxed the crystal to 24.17 Å³ per atom.", "Band gap (PBE0): none, so it is a metal."]}, "run_times": {"this_calculation": ["r²SCAN single point, 7 runs (17 atoms): from 7 s (3×3×3 k-mesh) to 18 s (6×6×6 k-mesh) on 4 vCPUs (AMD EPYC), summing to 93 s.", "r²SCAN single point, 3 runs (17 atoms, spin-polarised): from 14 s (6×6×6 k-mesh) to 18 s (5×5×5 k-mesh, light settings) on 16 vCPUs, summing to 46 s.", "r²SCAN relaxation (17 atoms, 5×5×5 k-mesh, 5 steps): 26 s on 16 vCPUs (Intel Xeon).", "PBE0 single point (17 atoms, 3×3×3 k-mesh): 2.4 min on 16 vCPUs (Intel Xeon).", "PBE0 single point, 2 runs (17 atoms, 3×3×3 k-mesh, spin-polarised): 2.9 to 5.7 min each on 32 vCPUs.", "PBE0 relaxation (17 atoms, 3×3×3 k-mesh, spin-polarised, 5 steps): 4.1 min on 32 vCPUs (AMD EPYC).", "PBE0 relaxation (17 atoms, 3×3×3 k-mesh, 5 steps): 3.6 min on 16 vCPUs (AMD EPYC).", "Together these used 8.8 vCPU-hours."]}}